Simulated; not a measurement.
{"formula": "Tl6RuO6", "space_group": "R-3", "property": "relaxed structure and formation energy", "method": {"name": "r²SCAN", "program": "our DFT code", "known_error": "On oxides and halides in our tests, it missed measured formation enthalpies by 0.07 eV per atom and volumes by 1% on average. Its competing phases and elements may have used any of our builds. Put on one zero, their energies agreed within 0.13 meV per atom in nine of ten, but about one magnetic run in fifty ended in another state."}, "notes": ["The values with spin–orbit coupling rest on a further run, with no atom moved and the spins started along c. All the others leave it out. In our tests on six compounds, our DFT code and VASP differed by 0.01 eV per atom on average in the coupling's effect on the formation energy.", "The hull is built from a list of measured and predicted phases of these elements, in the same method. Most of those were relaxed by a learned potential and then loosely by DFT, which in a few left the potential's cell as it was.", "In our tests the cohesive energies of 22 transition metals missed by 0.4 eV per atom on average, and a compound carries its elements' errors in proportion.", "Without spin–orbit coupling, which lowers free atoms of Tl, Pb, Bi and Po, the cohesive energy is too high.", "The states at the Fermi level are averaged over about 0.1 eV.", "The formation energy is relative to hcp Tl, hcp Ru and O₂ molecules.", "Our list of phases has no other structure of this formula, so none was compared.", "Without a U, r²SCAN can turn an insulating oxide or halide with moments into a metal.", "The magnetic orders were compared without spin–orbit coupling, which is strong on Ru, and can change which is lowest.", "r²SCAN can give a metal moments that are too large, or that the real one lacks, and can choose the wrong order."], "caution": "Some of these results are doubtful; see the notes after them.", "values": {"formation_energy_eV_per_atom": -0.837, "energy_above_hull_meV_per_atom": 0, "cohesive_energy_eV_per_atom": 3.59, "band_gap_eV": 0.0, "states_at_fermi_level_per_eV_per_atom": 0.18, "unenhanced_sommerfeld_coefficient_mJ_per_K2_per_mol_of_atoms": 0.42, "density_g_per_cm3": 10.0, "volume_Å3_per_atom": 18.17, "magnetic_order": "ferromagnetic", "kind_of_order_is_decided_in_this_method": true, "net_moment_μB_per_formula_unit": 2.0, "formation_energy_with_spin_orbit_eV_per_atom": -0.778, "band_gap_with_spin_orbit_eV": 0.0, "states_at_fermi_level_with_spin_orbit_per_eV_per_atom": 0.18, "dimensions_of_bonding": 3, "is_polar": false, "nearest_neighbours_Å": {"Ru–O": 1.95, "Tl–O": 2.45}, "neighbours": {"Tl": "4 O at 2.45 to 2.82 Å [TlO₄, all to one side, with angles of 62 to 163°; 1 more O at 3.28 Å]", "Ru": "6 O at 1.95 Å [RuO₆ octahedron]", "O": "1 Ru at 1.95 Å and 4 Tl at 2.45 to 2.82 Å"}, "shortest_distances_of_other_pairs_Å": {"Tl–Tl": 3.53, "Tl–Ru": 3.57}, "lowest_mixture_of_other_formulas": [{"formula": "Tl2O", "space_group": "R-3m", "share_of_atoms": 0.5, "formation_energy_eV_per_atom": -0.664, "structure_is_from": "the Materials Project"}, {"formula": "Tl3Ru3O10", "space_group": "I4_1/amd", "share_of_atoms": 0.41, "formation_energy_eV_per_atom": -1.059, "structure_is_by_analogy": true}, {"formula": "Tl4O3", "space_group": "P2_1/m", "share_of_atoms": 0.09, "formation_energy_eV_per_atom": -0.727, "structure_is_from": "the Materials Project"}], "energy_above_that_mixture_meV_per_atom": -5}, "structure": {"cell": {"a": 9.461, "c": 9.144}, "sites": [["Tl", "18f", 0.1836, 0.2375, 0.6713], ["Ru", "3a", 0, 0, 0], ["O", "18f", -0.0123, 0.1625, 0.8783]], "relaxed_in": "r²SCAN", "before_relaxation": {"source": "a calculated one from the Open Quantum Materials Database", "space_group": "R-3", "cell": {"a": 9.416, "c": 10.214}, "sites": [["Tl", "18f", 0.0755, 0.2377, 0.6658], ["Ru", "3a", 0, 0, 0], ["O", "18f", 0.029, 0.1887, 0.8967]]}}, "notes_on_the_results": {"notes": ["DFT reaches this structure both by itself and after a learned potential has taken the relaxation's first steps. No distortion of lower symmetry was looked for, except any that an order of spins or orbitals brings, so the crystal may be unstable against one.", "The crystal's relaxation moved far from the starting structure.", "Through its 4 O, Tl shares edges with 1 Tl and 2 Ru, and corners with 10 Tl (Tl–O–Tl 83 to 154°). Through its 6 O, Ru shares edges with 12 Tl.", "The Ru ions lie on a symmetry axis and, by a rough count from the net moment, may have their d level partly filled. Uniform strains that split it led to no clearly lower state, but no run started from a Jahn–Teller distortion that alternates from ion to ion. So r²SCAN could have missed a gap that needs such a distortion, or an order of the orbitals or charges.", "It has no gap, as the valence and conduction bands overlap, by at least 0.36 eV.", "With spin–orbit coupling it has no gap, as the valence and conduction bands, of both spins together, overlap by at least 0.34 eV. Without it there is none, as they overlap by at least 0.36 eV. The two overlaps come from different k-points, so a change in them needn't all be the coupling's."]}, "run_times": {"relaxation_and_ground_state": ["The learned potential PET-MAD, first guess at the structure, which DFT may not use (13 atoms): 15 s on 4 vCPUs (AMD EPYC).", "Our DFT code, r²SCAN single point, 4 runs (13 atoms): from 14 s (128 k-points, light settings) to 20 s (54 k-points, spin-polarised) on 4 vCPUs (Intel Xeon), summing to 69 s.", "Our DFT code, r²SCAN single point, 14 runs (spin-polarised): from 5 s (13 atoms, 100 k-points, light settings) to 2.8 min (26 atoms, 216 k-points) on 16 vCPUs, summing to 8.3 min.", "Our DFT code, r²SCAN relaxation, 5 runs (spin-polarised): from 8 s (13 atoms, 81 k-points, 2 steps) to 92 s (26 atoms, 100 k-points, 5 steps) on 16 vCPUs, summing to 3.2 min.", "Our DFT code, r²SCAN single point with band energies, 4 runs (13 atoms, 432 k-points, spin-polarised): from 22 s (bands at 10 k-points) to 49 s (bands at 178 k-points) on 16 vCPUs (Intel Xeon), summing to 2.3 min.", "Our DFT code, r²SCAN single point with density of states (13 atoms, 100 k-points, 800-point k-mesh for the density of states, spin-polarised): 26 s on 16 vCPUs (Intel Xeon).", "Our DFT code, r²SCAN+SOC single point with density of states (13 atoms, 100 k-points, 800-point k-mesh for the density of states): 60 s on 16 vCPUs (Intel Xeon).", "Our DFT code, r²SCAN+SOC single point with band energies (13 atoms, 100 k-points, bands at 15 k-points): 34 s on 16 vCPUs (Intel Xeon).", "Together these used 4.3 vCPU-hours."]}}